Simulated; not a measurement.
{"reaction": "SnCl4(NH3) → SnCl4 + NH3", "what": "Loss of NH3 from amminetetrachlorotin as a neutral molecule, in the gas", "ligands": {"NH3": "ammine"}, "about": "Each species is calculated as one uncharged molecule in vacuum, in its lowest form found, whatever its form in a real solid, liquid or vapour. Molecules are chosen to fill series, and some have never been made.", "series": ["Loss of NH3 from MCl4(NH3) as a neutral molecule, in the gas", "Loss of L from SnCl4L as a neutral molecule, in the gas"], "method": {"program": "The DFT code, in Gaussian basis sets, with all electrons and scalar relativity (X2C).", "structures": "Shapes, conformers and spins were searched with the learned potential OrbMol-v2. The lowest few of each spin were then relaxed in PBE0-D3(BJ), which also gave the harmonic vibrations. That used x2c-TZVPPall on C and H, and the energies' basis on other atoms.", "energies": "Single points on those structures, each with a search for lower electronic states, in x2c-TZVPPall (quadruple zeta from K on) with added diffuse functions, and with no counterpoise correction. Open shells are unrestricted, and so is a singlet where that lowers it. Each species has the spin that is lowest in ωB97M-V, which is the main method. ωB97M(2) is a double hybrid.", "CCSD(T)": "On restricted Hartree–Fock orbitals, in x2c-TZVPPall, plus MP2's change on going to x2c-QZVPPall with added diffuse functions. Hf to Hg instead have cc-pwCVTZ-PP and cc-pwCVQZ-PP, with core potentials. The valence is correlated, with any shells just under it, and the rest is frozen. It isn't extrapolated to a complete basis.", "thermal_terms": "An ideal gas at 1 bar, of rigid rotors with PBE0-D3(BJ)'s unscaled harmonic vibrations. The entropy of modes under about 100 cm⁻¹ is damped by Grimme's formula. Only one conformer counts, so entropies and free energies of floppy molecules are rough. All the methods share these terms, and the spin–orbit shift.", "charges_and_bond_orders": "Intrinsic charges and spin populations come from the DFT code's own form of intrinsic atomic orbitals, and bond orders are Wiberg–Mayer indices in similar orbitals.", "spin_orbit_coupling": "Its shift is that of self-consistent two-component PBE0, in a triple-zeta basis with spin–orbit core potentials on heavy atoms. A light degenerate radical has its first-order lowering instead, and a free F, Cl or Br atom has its hydride's shift plus that lowering (an atom's from the DFT code's built-in PBE atom)."}, "check_against_measurements": "This reaction counts as unchecked, as the check had too few cases like it. On 25 measured binding enthalpies of neutral ligands (mostly CO on transition metals, and amines and ethers on group 13), ωB97M-V is off by a mean of 13 kJ/mol (12%), and misses the marks that were set beforehand.", "check_of_the_search": "Of 139 random reactions that were searched again, with 2.5 times the effort and other random starts, 0 of 263 species and 2 of 32 saddles came out over 4 kJ/mol lower. The largest fall in a barrier was 41 kJ/mol (13%). The reaction enthalpies moved by a mean of 0.1 kJ/mol (0.04%). That leaves out 1 whose repeat hadn't ended.", "products_less_reactants": {"enthalpy_at_298_K_kJ_per_mol": {"ωB97M-V": 61.5, "PBE0-D3(BJ)": 62.2, "r²SCAN-D4": 65.7, "ωB97M(2)": 60.1, "CCSD(T)": 57.2}, "agreement": "The 5 values agree on its sign. They span 8 kJ/mol, or 14% of ωB97M-V's.", "its_parts_kJ_per_mol": {"ωB97M-V electronic energy": 70.8, "spin–orbit shift": -0.2, "PBE0-D3(BJ) zero-point energy": -11.7, "heating to 298 K": 2.6}, "PBE0-D3(BJ)_entropy_at_298_K_J_per_mol_K": 133, "ωB97M-V_Gibbs_energy_at_1_bar_kJ_per_mol": {"298 K": 22, "500 K": -6, "700 K": -32}, "D3(BJ)_dispersion's_part_of_PBE0's_value_kJ_per_mol": 11.0}, "the_broken_bond_in_PBE0-D3(BJ)": {"ligand": "NH3", "distances_Å": {"Sn–N": 2.34}, "bond_order": 0.34, "relaxed_force_constant_N_per_m": 70, "ligand's_intrinsic_charge_e": 0.24, "ligand's_Bader_charge_e": 0.14, "electronic_energy_to_part_the_unrelaxed_fragments_kJ_per_mol": 112, "their_relaxation_afterwards_kJ_per_mol": {"the rest": -40, "the ligand": -1}}, "ceilings_on_the_rate": {"method": "A rough ceiling, as no path was searched: the equilibrium constant, times the rate at which the two products would rejoin if every collision of hard spheres 5 Å across did so, and at most kT/h. A barrier to rejoining, a change of spin or the need to line up makes the real rate lower, perhaps by powers of ten. It's the forward rate alone, in the high-pressure limit, so a small molecule at a reactor's pressure can be far slower, and a surface far faster. The rates aren't checked against measurements, and an error of 10 kJ/mol changes one 8-fold at 300 °C. The methods share their entropies, whose error can be tenfold too, and isn't in the spread.", "200 °C": {"log10_of_the_rate_per_s": {"ωB97M-V": 10.2, "PBE0-D3(BJ)": 10.1, "r²SCAN-D4": 9.7, "ωB97M(2)": 10.4, "CCSD(T)": 10.7}, "spread_across_methods_in_powers_of_ten": 0.9, "in_ωB97M-V": {"set_by": "the products' parting", "ΔH_kJ_per_mol": 60, "log10_of_the_prefactor_of_exp(−ΔH/RT)_per_s": 16.8}}, "300 °C": {"log10_of_the_rate_per_s": {"ωB97M-V": 11.3, "PBE0-D3(BJ)": 11.3, "r²SCAN-D4": 11.0, "ωB97M(2)": 11.5, "CCSD(T)": 11.7}, "spread_across_methods_in_powers_of_ten": 0.8, "in_ωB97M-V": {"set_by": "the products' parting", "ΔH_kJ_per_mol": 59, "log10_of_the_prefactor_of_exp(−ΔH/RT)_per_s": 16.7}}, "400 °C": {"log10_of_the_rate_per_s": {"ωB97M-V": 12.1, "PBE0-D3(BJ)": 12.1, "r²SCAN-D4": 11.8, "ωB97M(2)": 12.2, "CCSD(T)": 12.5}, "spread_across_methods_in_powers_of_ten": 0.7, "in_ωB97M-V": {"set_by": "the products' parting", "ΔH_kJ_per_mol": 57, "log10_of_the_prefactor_of_exp(−ΔH/RT)_per_s": 16.6}}}, "species": [{"species": "SnCl4(NH3)", "name": "amminetetrachlorotin", "formula": "H3Cl4NSn", "spin": "singlet", "starts_relaxed": {"by the learned potential": 32, "by DFT, until clearly higher": 2}, "in_PBE0-D3(BJ)": {"bonds_to_the_centre": [{"ligand": "Cl", "count": 4, "distances_Å": {"Sn–Cl": 2.331}, "bond_order": 0.78, "relaxed_force_constant_N_per_m": 212, "ligand's_intrinsic_charge_e": -0.37}, {"ligand": "NH3", "count": 1, "distances_Å": {"Sn–N": 2.34}, "bond_order": 0.34, "relaxed_force_constant_N_per_m": 70, "ligand's_intrinsic_charge_e": 0.24}], "angles_degrees": {"Cl–Sn–Cl": [98, 118], "Cl–Sn–N": [82, 180]}, "centre's_charge_e": {"intrinsic": 1.31, "Bader": 2.13}, "dipole_moment_D": 5.85, "highest_filled_level_eV": -8.77, "orbital_gap_eV": 6.13, "zero_point_energy_kJ_per_mol": 115.1, "entropy_at_298_K_J_per_mol_K": 423, "strongest_harmonic_infrared_bands_[cm⁻¹,km/mol]": [[368, 71], [378, 145], [644, 71], [1210, 177], [3624, 74]], "atoms_Å": "Sn 0.000 0.000 0.000; Cl 1.963 -0.375 -1.199; Cl 0.091 2.329 0.063; Cl 0.567 -1.170 1.935; Cl -1.493 -0.997 -1.487; N -1.970 0.378 1.204; H -2.612 0.938 0.655; H -2.414 -0.506 1.428; H -1.762 0.868 2.067"}}, {"species": "SnCl4", "name": "tin tetrachloride", "formula": "Cl4Sn", "spin": "singlet", "starts_relaxed": {"by the learned potential": 16, "by DFT, until clearly higher": 3}, "in_PBE0-D3(BJ)": {"bonds_to_the_centre": [{"ligand": "Cl", "count": 4, "distances_Å": {"Sn–Cl": 2.289}, "bond_order": 0.85, "relaxed_force_constant_N_per_m": 251, "ligand's_intrinsic_charge_e": -0.33}], "angles_degrees": {"Cl–Sn–Cl": [109, 110]}, "centre's_charge_e": {"intrinsic": 1.31, "Bader": 2.07}, "dipole_moment_D": 0.0, "highest_filled_level_eV": -9.78, "orbital_gap_eV": 6.59, "zero_point_energy_kJ_per_mol": 12.7, "entropy_at_298_K_J_per_mol_K": 364, "strongest_harmonic_infrared_bands_[cm⁻¹,km/mol]": [[123, 30], [403, 194]], "atoms_Å": "Sn 0.000 0.000 0.000; Cl -1.517 -1.010 -1.386; Cl 2.059 0.006 -1.000; Cl -0.657 2.154 0.410; Cl 0.115 -1.151 1.976"}}, {"species": "NH3", "name": "ammonia", "formula": "H3N", "smiles": "N", "spin": "singlet"}], "run_times": ["search over shapes, conformers and spins, with the learned potential OrbMol-v2, 3 runs (4 to 9 atoms): 11 to 44 s each on 4 vCPUs (AMD EPYC).", "PBE0-D3(BJ) relaxations and vibrations, in the DFT code, 3 runs (4 to 9 atoms): 7 to 451 s each on 4 vCPUs (AMD EPYC).", "single points in four functionals, with PBE0's charges and bond orders, in the DFT code, 3 runs (4 to 9 atoms): 15 to 118 s each on 4 vCPUs (AMD EPYC).", "PBE0 single points without and with spin–orbit coupling, in the DFT code, 3 runs (4 to 9 atoms): 3 to 16 s each on 4 vCPUs (AMD EPYC).", "CCSD(T) in a triple-zeta basis, and MP2 in a quadruple-zeta one, in the DFT code (9 atoms): 74 s on 16 vCPUs (AMD EPYC).", "CCSD(T) in a triple-zeta basis, and MP2 in a quadruple-zeta one, in the DFT code (5 atoms): 21 s on 8 vCPUs (AMD EPYC).", "CCSD(T) in a triple-zeta basis, and MP2 in a quadruple-zeta one, in the DFT code (4 atoms): 3 s on 4 vCPUs (AMD EPYC).", "PBE0-D3(BJ) single points of the two unrelaxed fragments, in the DFT code (5 atoms): 12 s on 4 vCPUs (AMD EPYC)."]}